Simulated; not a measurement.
{"formula": "K2Ca6Si4O15", "space_group": "P2/c", "property": "point defect", "of": {"defect": "Li on Ca's site", "site": ["Ca", "2e", 0, 0.7034, 0.25]}, "method": {"name": "r²SCAN supercell at one k-point, searched from several starting structures in PBEsol, corrected for its size, and set against HSE06's band edges", "program": "VASP 6.6.1, with our DFT code for the band edges and the permittivity, and pydefect 0.10.1 for the correction", "known_error": "Twenty-four acceptors' levels were 0.26 eV from measured ones on average, and mostly too deep, and localised holes were up to 0.8 eV too deep; formation energies were 0.5 eV off for Schottky and Frenkel pairs, nearly all in halides, and a like calculation of neutral oxygen vacancies was 0.8 eV off."}, "notes": ["The remaining notes are on the crystal's structure and ground state.", "The gap in r²SCAN is typically 20 to 30% too narrow, by our tests."], "caution": "Some of these results are doubtful; see the notes after them.", "structure": {"cell": {"a": 7.381, "b": 5.544, "c": 17.156, "beta": 90.33}, "sites": [["K", "4g", 0.0265, 0.2474, 0.417], ["Ca", "2e", 0, 0.7034, 0.25], ["Ca", "2f", 0.5, 0.6505, 0.25], ["Ca", "4g", 0.2455, 0.261, 0.5909], ["Ca", "4g", 0.4898, 0.2342, 0.4194], ["Si", "4g", 0.2241, 0.2114, 0.2369], ["Si", "4g", 0.2673, 0.2492, 0.9341], ["O", "2e", 0, 0.2574, 0.25], ["O", "4g", 0.0726, 0.252, 0.8876], ["O", "4g", 0.2464, 0.072, 0.7156], ["O", "4g", 0.2751, 0.0256, 0.9979], ["O", "4g", 0.2732, 0.3903, 0.1646], ["O", "4g", 0.2935, 0.4937, 0.9867], ["O", "4g", 0.3224, 0.3141, 0.3129], ["O", "4g", 0.4473, 0.2075, 0.8806]], "relaxed_in": "r²SCAN", "starting_structure": "a calculated one from the Open Quantum Materials Database"}, "values": {"host_band_gap_eV": 6.66, "stable_charges": [0, -1], "further_charges_may_be_stable": true, "transition_levels": [{"charges": "0/-1", "above_valence_band_eV": 1.47, "below_conduction_band_eV": 5.19, "kind": "hole localised at the defect"}], "formation_energy_with_fermi_level_at_valence_band_top_eV": {"0": 1.32, "-1": 2.79}, "formation_energy_with_fermi_level_in_mid_gap_eV": -0.54, "growth_for_these_energies": {"favours_the_defect": "most", "chemical_potentials_from_elements_at_0_K_eV": {"Li": -2.8, "Ca": -5.63}, "in_equilibrium_with": ["O₂ gas at 1000 K and 1 bar", "solid K₂Ca₃Si₃O₁₀ from the Materials Project", "solid Li₂CaSiO₄ from the Materials Project"]}, "unpaired_electrons": {"0": 1, "-1": 0}, "capture_of_a_carrier": {"charge_before": 0, "captures": "electron", "zero_phonon_line_eV": 5.19, "relaxation_energy_eV": 1.23, "mean_phonon_energy_meV": 70, "huang_rhys_factor": 17.6, "classical_barrier_to_nonradiative_capture_eV": 3.2, "emission_peak_if_radiative_eV": 3.96, "emission_width_at_300_K_eV": 0.74}}, "ground_state": {"method": "r²SCAN", "program": "our DFT code", "energy_above_hull_meV_per_atom": 0, "magnetic_order": "none"}, "notes_on_the_results": {"notes": ["Charges from +1 to −1 were calculated, in a supercell of 108 atoms whose images lie 9.2 Å apart. There, at one mean-value k-point, away from Γ, VASP relaxed ten defect structures with PBEsol, and then, with r²SCAN, the best at each charge that the defect held. A relaxation stops, often at its first step in the second functional, once it is predicted to gain under 4 meV more in the first or 8 meV in the second, and that gain is counted. One that runs out of steps may have up to 50 meV left. The size correction (after Kumagai and Oba) uses a static permittivity of 8.8 to 10.5 by axis. Of three sites it is on the one that is lowest at a charge of −1, by 0.22 and 0.71 eV in PBEsol. Its other charges were started only there, and on another site its levels may differ. Of the four sites that Ca has, only three were calculated.", "Aligned by the mean electrostatic potential, HSE06's valence-band top lies 0.80 eV below r²SCAN's, and its conduction-band bottom 0.21 eV above r²SCAN's, whose gap is 5.65 eV with the supercell's settings. Unless it is said below, a deep level stays put while those edges move, so its depth changes by that edge's shift.", "At the level (0/−1) the hole is localised on a pair of O that were 2.67 Å apart. Its energy is taken from the orbital that it empties, in the distorted cell with that orbital filled, since r²SCAN would spread it out, and moves with the valence-band top from r²SCAN to HSE06. It isn't known whether the defect can turn positive, since no starting structure put a second hole into the first one's distortion.", "At a charge of −1, it has 3 O at 1.97 to 2.03 Å, where Ca had 5 O at 2.28 to 2.47 Å (of which 2 O are now 3.30 to 3.33 Å away), and lies 0.8 Å off the site. At a charge of 0 the defect has the localised hole. It is shared by two O, which close from 2.67 to 2.44 Å and hold 64% and 26% of its orbital.", "At a charge of 0 the defect can capture an electron from the conduction-band bottom, which frees 5.19 eV. The atoms then move, by 2.3 amu^½ Å in mass-weighted distance, and give 1.23 eV to phonons, so the emission peaks at 3.96 eV. Of that relaxation, 0.30 eV is the correction for the cell's size, mostly for the ions' polarisation beyond it. The motion and its forces are only those within the cell. By the forces that set off that motion, the phonons' mean energy is 70 meV, and so the Huang–Rhys factor is 18. That makes the band 0.69 eV wide at half its height in the cold, and 0.74 eV at 300 K. The two states' parabolas cross 3.2 eV up, which is the classical barrier to capture without light. Any error in HSE06's gap passes into these energies. Stiff modes rule the phonons' mean energy, so the Huang–Rhys factor is a lower bound. The electron is taken from its band's edge, though by this method it first traps itself in this crystal, by 0.37 eV, which would lower the zero-phonon line by as much. In our tests in GaN, this method's emission peaks were 0.15 to 0.9 eV too low.", "By this method a hole also traps itself in the perfect crystal, by 0.96 eV, so no more than the rest of its depth binds it to the defect.", "O₂ is taken as no richer than at 1000 K and 1 bar, and all else is at 0 K. With the Fermi level less than 3.86 eV below the conduction-band bottom its energy is below zero, so it would form until it had pushed the Fermi level back.", "Only the nearest neighbours are listed, so longer bonds may be left out. HSE06 often makes so wide a gap too narrow, by a few tenths of an eV or, in the widest, by over 2 eV, so levels may lie further from one edge or both than is given, and one just inside the true gap may be missed. The edges' error also passes into the formation energies of charged states, and of those with a shallow or localised carrier."]}, "run_times": {"this_property": ["Our DFT code, r²SCAN single point (54 atoms, 12 k-points): 25 s on 4 vCPUs (AMD EPYC).", "Our DFT code, HSE06 single point with band energies (54 atoms, 8 k-points, bands at 3 k-points): 7.2 min on 16 vCPUs (AMD EPYC).", "Our DFT code, r²SCAN single point with band energies (54 atoms, 24 k-points, bands at 4 k-points): 17 s on 16 vCPUs (AMD EPYC).", "Our DFT code, r²SCAN DFPT Γ-point phonons, permittivity and Born charges with their ground state (54 atoms, 12 k-points, further k-points of its own for the field's response): 3.1 min on 16 vCPUs (AMD EPYC).", "pydefect, finite-size charge corrections, 20 runs: 2 to 7 s each on 4 vCPUs, summing to 79 s.", "Its runs, timed or not, include those on the perfect crystal, and any on an element, but not those behind its hull of competing phases."]}}